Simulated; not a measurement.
{"fragment": "CH4", "formula": "CH4", "covered_by": "CH3*, 6 in the cell, or 3.8 a nm²", "face": "PtSi(011)", "about": "Part of a network of reactions for the thermal atomic layer deposition of PtSi on itself. The slab was cut from the crystal at rev-vdW-DF2's lattice (a = 5.657, b = 3.626, c = 5.967 Å), and is 8.2 Å thick, with its lowest 50% of atoms held and Si outermost. In rev-vdW-DF2 it had the lowest surface energy of 37 endings of 9 low-index faces that aren't polar, each in its smallest cell, at chemical potentials midway between those of the film's equilibria with its two neighbouring solids. In rev-vdW-DF2's tests of this slab with Cl, CO and an adatom, a finer k-mesh than the energies' moved an energy of adsorption by up to 0.02 eV (1.4%), and more held layers by 0.11 eV (9.7%), where the percentages are of those energies' mean size.", "method": "Plane-wave PAW DFT in our DFT code. rev-vdW-DF2 made the structures and vibrations, from starts that learned potentials proposed, and r²SCAN+rVV10, optB88-vdW and RPBE are single points on those structures. optB88-vdW is close kin to rev-vdW-DF2, so their agreement shows little. RPBE has no dispersion, so it binds large fragments too weakly, to the slab and to each other. A star marks what is adsorbed. Energies are electronic, with no zero-point energy unless they say so. PET-MAD ran with D3 dispersion. The slab is Pt48Si48, with its lowest 48 atoms held, in a cell of 1.58 nm² by 25 Å, with a dipole correction. Its k-mesh is 2×2 shifted for structures and 2×2 shifted for energies, which are extrapolated from a Gaussian smearing of 0.2 eV. Each energy had a search for lower electronic states. rev-vdW-DF2's also tested for a magnet, and the other methods have spin only where it found one. In a bond or a structure the slab's atoms are marked (s) and the layer's (l), and z is from the slab's highest atom under the layer alone. Atoms count as bonded within 1.22 times the sum of their covalent radii plus 0.1 Å, and hollows of different stacking aren't told apart. Wavenumbers are with the slab held still, so by the reduced mass the stretch of a bond to one of its atoms is too low, by up to about half where that atom is much the lighter. The layer is held still too, so the stretch of a heavy atom's bond to one of its light atoms can be several times too low. The layer's copies are spectators, and whatever the equation names is added to them. Every structure has that same count, which stay whole on the slab but are arranged anew, and its energy is taken against the layer alone, as its own search arranged it, which needn't be the lowest way. What is added can squeeze the spectators into the rest of a small cell, which can cost more than on a wide face at this coverage. Only a metal atom that is added, bare or in a complex, may bond to spectators, and not if one of its ligands is their like. Any other bond to one counts as another species, and so as another step. Whether such a layer would form, or last at a process's temperature, isn't tested here.", "the_layer_alone_in_rev-vdW-DF2": {"copies_by_their_bonds": {"C to 1 Si": 6}}, "known_errors": ["Against 9 binding energies of H, O and small molecules on Ru, Rh and Ir, derived from measurements, the mean absolute error was 0.33 eV (29% of the mean size) in rev-vdW-DF2, 0.49 (43%) in r²SCAN+rVV10, 0.33 (29%) in optB88-vdW and 0.29 (25%) in RPBE. In rev-vdW-DF2, all of them were too strong. RPBE's error is mostly that of NH₃ and two alkanes, which it binds too weakly or not at all. In rev-vdW-DF2, 7 differences between them of over 0.2 eV (0.61 on average) were 25% off, and 100% had the right sign. So rev-vdW-DF2 missed our pass mark (0.2 eV and 25%, with differences under 50% off and 85% right in sign). Trends between faces are barely tested. No measured case had a halogen, a precursor or a large ligand, or was on Mo or a compound.", "That check is of clean faces. Among spectators only two values were checked, water's binding among O on Ru and CO's barrier to burning among O on Rh (with 0.44 of a layer, against the measured 0.5), and the mean absolute error was 0.18 eV (20% of the mean size) in rev-vdW-DF2, 0.33 (37%) in r²SCAN+rVV10, 0.18 (21%) in optB88-vdW and 0.27 (30%) in RPBE. These are too few for a pass.", "A lower arrangement may exist. A fragment that is no step's reactant has seldom had such a start.", "Of 161 random states and tops on covered faces, a search twice as long from another seed found one lower by over 0.1 eV for 29 (18%), by 1.12 eV at most, and only a higher one for 25. It found one for 1 of the 2 that had none.", "In 14 random cases with no spin in the narrower cells, VASP's r²SCAN+rVV10 gave the saddles' heights over their two ends within 0.008 eV of this program's on average (1.0% of their mean size), and 0.04 eV at worst."], "search": "The learned potential PET-MAD relaxed 64 starts, and then 32 changes to the lowest. Another learned potential relaxed the lowest again. DFT relaxed 5 of the proposed structures.", "reaction": "CH4(g) → CH4*", "its_energy_eV": {"covered": {"rev-vdW-DF2": -0.17, "r²SCAN+rVV10": -0.19, "optB88-vdW": -0.23, "RPBE": 0.09, "range": "0.32 eV, 188% of their mean size (0.06 eV without RPBE)", "signs": "differ, but only by RPBE's"}, "clean": {"rev-vdW-DF2": -0.14, "r²SCAN+rVV10": -0.15, "optB88-vdW": -0.19, "RPBE": 0.07}}, "rise_from_the_clean_face_eV": {"rev-vdW-DF2": -0.03, "r²SCAN+rVV10": -0.03, "optB88-vdW": -0.04, "RPBE": 0.02, "range": "0.06 eV, of values near zero (0.01 eV without RPBE)", "signs": "too near zero to tell"}, "in_rev-vdW-DF2": {"bonded": "it lies clear of the slab", "bonded_on_the_clean_face": "no bond to the slab", "bonds_to_the_slab_Å": "none, and the nearest contact is 3.51 Å", "own_bonds_Å": {"C1–H2": 1.1, "C1–H3": 1.1, "C1–H4": 1.1, "C1–H5": 1.1}, "bader_charge_e": -0.02, "bader_charges_e": {"C1": -0.01, "H2": -0.01, "H3": -0.01, "H4": -0.0, "H5": 0.01}, "work_function_eV": {"the_layer_alone": 4.23, "with_it": 4.24}, "wavenumbers_cm-1": "12i 47 62 69 81 109 1280 1285 1290 1501 1502 2936 3041 3046 3047", "to_the_nearest_spectators_Å": ["H4–H(l) 2.77", "H3–H(l) 2.86", "H2–H(l) 3.31"], "structure_Å": "C1 0.00 0.00 2.94; H2 -0.88 0.45 3.41; H3 0.67 -0.40 3.71; H4 -0.32 -0.81 2.27; H5 0.53 0.75 2.34; H(l) -1.08 -3.45 1.94; H(l) 2.00 -2.54 2.37; H(l) -1.66 3.46 2.26"}, "run_times": ["a search for a fragment's layers with the learned potential PET-MAD (176 atoms): 6,573 s on 16 vCPUs (AMD EPYC).", "anneals by molecular dynamics, and relaxations with a learned potential, and not DFT (120 atoms): 118 s on one shared H100.", "relaxations with a learned potential, and not DFT, 2 runs (120 to 125 atoms): 1 s each on one shared H100.", "rev-vdW-DF2 relaxation of a slab in our DFT code, 9 runs (120 to 125 atoms): 216 to 675 s each on 16 vCPUs (AMD EPYC, Intel Xeon).", "rev-vdW-DF2 single point on a slab in our DFT code, with a search for lower electronic states, 3 runs (120 to 125 atoms): 105 to 680 s each on 16 vCPUs (AMD EPYC, Intel Xeon).", "a search for a fragment's poses with the learned potential PET-MAD (101 atoms): 178 s on 16 vCPUs (AMD EPYC).", "a search for a fragment's poses among spectators with the learned potential PET-MAD (125 atoms): 437 s on 16 vCPUs (AMD EPYC).", "r²SCAN+rVV10 single point on a slab in our DFT code, with a search for lower electronic states, 2 runs (120 to 125 atoms): 239 to 791 s each on 16 vCPUs (AMD EPYC, Intel Xeon).", "optB88-vdW single point on a slab in our DFT code, with a search for lower electronic states, 2 runs (120 to 125 atoms): 70 to 111 s each on 16 vCPUs (AMD EPYC, Intel Xeon).", "RPBE single point on a slab in our DFT code, with a search for lower electronic states, 2 runs (120 to 125 atoms): 34 to 45 s each on 16 vCPUs (AMD EPYC).", "rev-vdW-DF2 force constants of an adsorbate by finite differences in our DFT code (125 atoms): 786 s on 16 vCPUs (AMD EPYC)."]}